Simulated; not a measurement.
{"formula": "La4Ir2Zn", "space_group": "Cm", "property": "Bader charges", "method": {"name": "r²SCAN, with Bader's analysis of the density", "program": "our DFT code", "known_error": "In our tests on over 100 crystals, our DFT code's and VASP's mean charges of an element differed by 0.01 e in the median, and by about 0.3 e at most, in perchlorates, where our DFT code's match a calculation with all the electrons."}, "notes": ["Sites are numbered by element in the order of the structure's list, and are given only where an element's atoms differ by 0.05 e or more.", "A Bader charge is not an oxidation state: in a salt it's usually smaller, and in an alloy it also counts how the atoms share the space.", "Our own script averages the atoms' charges, and gives any maximum of the density on a bond between two like atoms of a non-metal or metalloid to those atoms.", "Electrons between the atoms, as in an electride, count as an atom's unless the density has a maximum there.", "The values leave out spin–orbit coupling."], "structure": {"cell": {"a": 12.087, "b": 9.031, "c": 7.875, "beta": 110.2}, "sites": [["La", "2a", 0, 0, 0], ["La", "2a", 0.003, 0, 0.5269], ["La", "2a", 0.4819, 0, 0.9905], ["La", "2a", 0.4994, 0, 0.5339], ["La", "4b", 0.2218, 0.2335, 0.8767], ["La", "4b", 0.2425, 0.2251, 0.3877], ["Ir", "2a", 0.2642, 0, 0.6504], ["Ir", "2a", 0.278, 0, 0.1557], ["Ir", "4b", 0.4533, 0.2575, 0.7378], ["Zn", "2a", 0.779, 0, 0.1625], ["Zn", "2a", 0.7863, 0, 0.6493]], "relaxed_in": "r²SCAN", "starting_structure": "a calculated one from the Alexandria database"}, "values": {"mean_charges_e": {"La": 1.22, "Ir": -1.91, "Zn": -1.05}, "charges_of_unlike_sites_e": {"La1": 1.17, "La2": 1.15, "La3": 1.26, "La4": 1.22, "La5": 1.3, "La6": 1.17, "Ir1": -1.7, "Ir2": -2.05, "Ir3": -1.94, "Zn1": -1.33, "Zn2": -0.78}, "mean_basin_volumes_Å3": {"La": 26.9, "Ir": 31.9, "Zn": 30.3}}, "ground_state": {"method": "r²SCAN", "program": "our DFT code", "energy_above_hull_meV_per_atom": 51, "magnetic_order": "none"}, "run_times": {"this_property": ["Our DFT code, r²SCAN single point with Bader charges (14 atoms, 216 k-points): 62 s on 16 vCPUs (Intel Xeon)."]}}